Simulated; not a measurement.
{"formula": "Mo5N6", "space_group": "P6_3/mcm", "property": "electric field gradients and quadrupole couplings", "method": {"name": "r²SCAN", "program": "dft", "known_error": "In our tests on 74 crystals, 83 quadrupole couplings of various elements lay typically 10% from the measured ones, and within 25% four times in five, though small ones can be far off."}, "notes": ["The gradients are for atoms at rest. Vzz is the tensor's principal value of largest size. A coupling is the size of eQVzz/h, for the isotope's tabulated quadrupole moment Q (Stone, IAEA, INDC(NDS)-0833, 2021). A site's number counts its element's sites in the structure's order."], "caution": "Some of these results are doubtful; see the notes after them.", "values": {"sites": {"Mo1": {"Vzz_1e21_V_per_m2": -4.72, "asymmetry": 0.0, "isotope": "95Mo", "quadrupole_coupling_size_MHz": 2.51, "highest_NQR_line_MHz": 0.754}, "Mo2": {"Vzz_1e21_V_per_m2": -3.17, "asymmetry": 0.0, "isotope": "95Mo", "quadrupole_coupling_size_MHz": 1.68, "highest_NQR_line_MHz": 0.505}, "Mo3": {"Vzz_1e21_V_per_m2": -1.51, "asymmetry": 0.0, "isotope": "95Mo", "quadrupole_coupling_size_MHz": 0.803, "highest_NQR_line_MHz": 0.241}, "N": {"Vzz_1e21_V_per_m2": 1.13, "asymmetry": 0.38, "Vzz_axis": "at right angles to c", "isotope": "14N", "quadrupole_coupling_size_MHz": 0.559, "highest_NQR_line_MHz": 0.473}}}, "structure": {"cell": {"a": 4.878, "c": 11.124}, "sites": [["Mo", "2a", 0, 0, 0.25], ["Mo", "4c", "1/3", "2/3", 0.25], ["Mo", "4d", "1/3", "2/3", 0], ["N", "12k", 0.3337, 0, 0.1311]], "relaxed_in": "r²SCAN", "starting_structure": "a guess, made by putting other elements into another crystal's structure, and relaxing or resizing it with learned potentials"}, "ground_state": {"method": "r²SCAN", "program": "dft", "energy_above_hull_meV_per_atom": 0, "magnetic_order": "none"}, "notes_on_the_results": {"notes": ["By Löwdin's projections, N's p orbital along the axis of Vzz holds 1.33 electrons, and the two across it 1.38 each on average. These counts move charge from anions to cations, so they compare only between sites with like neighbours, and to about 0.03 electron. In our tests an imbalance of under 0.2 electron followed the gradient poorly.", "At Mo1, Mo2 and Mo3, a coarser mesh of k-points may change the gradient by up to a quarter, or by 0.04 × 10²¹ V/m² where it is small."]}, "run_times": {"this_property": ["r²SCAN single point with electric field gradients, 2 runs (22 atoms): 9 s (500 k-points) and 14 s (1,014 k-points) on 16 vCPUs (AMD EPYC).", "r²SCAN single point (22 atoms, 500 k-points): 10 s on 16 vCPUs (AMD EPYC).", "Together these used 8.8 vCPU-minutes."]}}